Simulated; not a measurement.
{"formula": "K2PbZrTe4", "space_group": "P2/m", "property": "refractive index and optical absorption", "method": {"name": "r²SCAN+rVV10 by independent particles, moved to HSE06's gap, without excitons, local fields, phonons or spin–orbit coupling", "program": "dft", "known_error": "In our tests on 54 crystals with direct gaps over 1.2 eV, it missed the refractive index measured below the gap by 3% on average, while Abbe numbers were about a quarter too high, and absorption near the edge was often only half the measured."}, "notes": ["If p, d or f levels of Pb and Te form a band edge, spin–orbit coupling mixes them, which can brighten a weak or forbidden transition, though not one that parity forbids, and can shrink the spread between polarisations.", "Coordinates of k are in the reciprocal axes of the conventional cell.", "The remaining notes are on the crystal's structure and ground state.", "Without spin–orbit coupling, the gap in r²SCAN+rVV10 of a compound of Pb, Bi or Po can be far wider than the real one, as it is in PbTe and Bi₂Te₃.", "With spin–orbit coupling a gap in r²SCAN+rVV10 is usually too narrow, so it needn't be nearer the real one than the gap without."], "caution": "Some of these results are doubtful; see the notes after them.", "structure": {"cell": {"a": 7.883, "b": 4.39, "c": 8.37, "beta": 106.66}, "sites": [["K", "1a", 0, 0, 0], ["K", "1e", 0.5, 0.5, 0], ["Pb", "1f", 0, 0.5, 0.5], ["Zr", "1g", 0.5, 0, 0.5], ["Te", "2m", 0.264, 0, 0.711], ["Te", "2n", 0.2858, 0.5, 0.2976]], "relaxed_in": "r²SCAN+rVV10", "starting_structure": "a calculated one from the Alexandria database"}, "values": {"refractive_index_at_long_wavelengths": 3.11, "electronic_permittivity": 9.74, "refractive_index_at_589_nm": 3.26, "refractive_index_at_589_nm_by_polarisation": {"at 4° from a": 3.68, "along b": 3.05, "nearly perpendicular to the ab plane": 3.05}, "birefringence_at_long_wavelengths": 0.705, "birefringence_at_589_nm": 0.631, "abbe_number": null, "onset_of_direct_absorption_at_1_per_μm_eV": 1.16, "onset_above_band_gap_eV": 0.45, "onset_of_direct_absorption_at_10_per_μm_eV": 1.78, "direct_absorption_at_589_nm_per_μm": 45, "efficiency_of_an_ideal_solar_cell_0.5_μm_thick_by_direct_absorption_percent": 16.9}, "ground_state": {"method": "r²SCAN+rVV10", "program": "dft", "energy_above_hull_meV_per_atom": 0, "magnetic_order": "none"}, "notes_on_the_results": {"notes": ["Every transition is moved up by 0.31 eV, which makes the least direct gap 0.85 eV, as in HSE06. The band gap in HSE06 is 0.71 eV, and without phonons nothing is absorbed between the two.", "The transition across r²SCAN+rVV10's least direct gap, at the zone-boundary point k = (0.5, 0, 0), is weak: its Kane energy 2|p|²/m is 0.02 eV, as a mean over polarisations. The first transition at that point whose mean Kane energy is 1 eV or more lies 0.77 eV higher.", "Direct absorption that is under 1 per μm, but can still matter in a thick piece, begins at the least direct gap of 0.85 eV.", "Some polarisation reaches 1 per μm at 1.14 eV, and at 1.71 eV all of them do, a spread of 0.57 eV. The first polarisation lies along b and the last nearly perpendicular to the ab plane, 90° apart.", "Up to 8 eV, the mean ε₂, smoothed by 0.1 eV, has peaks of 14 at 2.0 eV and 13 at 4.6 eV.", "Light of 589 nm lies above the direct gap, so the index there is the real part of a complex one, which we haven't tested and which can change fast with the wavelength. The mean index doesn't rise from 656 nm to 486, where it is 4.24 and 2.58, so it has no Abbe number.", "The mean indices, the absorption, its onsets and the efficiency are from n and k averaged over the three principal polarisations, whose permittivities are the eigenvalues of the complex tensor. The electronic permittivity is the mean of those eigenvalues in the static limit, and so needn't be the mean index squared. At 589 nm the three polarisations have indices of 3.05, 3.05 and 3.68, and coefficients 4πk/λ of 3.4, 33 and 99 per μm. The onsets that are given for single polarisations are for linear ones, which needn't be these. Where the polarisations differ much, a real film or powder can be far from their mean, depending on its grains' size and orientation. Strong transitions at lower photon energies push at least one polarisation's ε₁ near or below zero there. Local fields and those transitions' lifetimes would move and weaken that resonance, so the values at this wavelength are only rough.", "Sunlight (AM1.5G) offers 60.2 mA/cm² above the band gap of 0.71 eV, of which a film 500 nm thick on a mirror, with no reflection at its front, absorbs 43.2 by direct transitions. With only the radiative loss of a perfect absorber with that gap, a film's efficiency would be 16.9%.", "Spin–orbit coupling, which is left out, narrows the least direct gap by 0.16 eV, and may move the onsets by as much.", "The onsets share the error of HSE06's gap. In our tests on 27 semiconductors to which it gave under 1 eV, HSE06 missed the measured gap by 0.2 eV on average."]}, "run_times": {"this_property": ["HSE06 single point with band energies (8 atoms, 54 k-points, bands at 6 k-points): 17 s on 16 vCPUs (AMD EPYC).", "r²SCAN+rVV10 single point with independent-particle optics (8 atoms, 120 k-points, 60-point k-mesh for the optics, 107 bands, k·p interpolation between the k-points): 46 s on 4 vCPUs (Intel Xeon).", "r²SCAN+rVV10 single point with independent-particle optics (8 atoms, 120 k-points, 1 k-point for the optics, 19 empty bands): 25 s on 4 vCPUs (Intel Xeon).", "Together these used 9.3 vCPU-minutes."]}}